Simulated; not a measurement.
{"stack_from_the_bottom_up": "Cu(111) | about 3 F atoms per nm² | Cu(111)", "subject": "The electrical resistance and the adhesion of a join that holds foreign atoms, such as an etch, a precursor or the air leaves, as at the floor of a via in a chip's wiring.", "series": ["Conductors on both sides of about 3 F atoms per nm² (what changes is the conductor)", "F between two crystals of Cu(111) (what changes is its amount)", "About 3 foreign atoms per nm² between two crystals of Cu(111) (what changes is their element)"], "method": {"structure": "Plane-wave PAW r²SCAN in our DFT code, at 0 K, with a smooth cutoff centred on 570 eV and no spin–orbit coupling. The slab has 120 atoms and 66 Å², with vacuum beyond it and a dipole correction. Its crystals share one plane lattice, at which each bulk was relaxed along the normal. Each lead's outer planes keep that bulk's spacing, and the upper ones move as one block. The rest was relaxed with 12 k-points in the plane and 0.2 eV of Gaussian smearing, without spin.", "search": "The learned potentials PET-MAD-XS and PET-MAD proposed forms, in 1,080 relaxations and short anneals. Those varied each crystal's translation and twin, the foreign atoms' places, and the number of each lead's atoms at its face (by whole formula units), which come from or go to its bulk. 4 of 4 independent searches ended within 0.01 J/m² of PET-MAD's lowest. r²SCAN relaxed 14 forms, and the lowest that kept both leads' crystals whole is given. The faces, their orientation and the repeat were chosen, and the foreign atoms were kept at the join and from forming a gas's molecules, so their loss wasn't tried.", "resistance": "Landauer transmission at zero bias between two semi-infinite perfect crystals, from plane-wave PAW DFT in our DFT code, in r²SCAN, PBEsol and LAK (the meta-GGA of Lebeda, Aschebrock and Kümmel), all on one structure. The junction's potential comes from a slab of 240 atoms, with about 15 Å or more of each crystal, k-points that span 38 Å or more, a Gaussian smearing of 0.1 eV and no search for lower electronic states. Each crystal's potential comes from a bulk run of its own. The plane waves fade out smoothly around 570 eV in r²SCAN, 510 eV in PBEsol and 570 eV in LAK. The conductance per area, G, is averaged over the electrons' energies at 300 K, with the atoms at rest, and is summed over 74 inequivalent k-points in r²SCAN, on a fixed mesh of 12×12. With G₁ and G₂ the perfect crystals' ballistic conductances, the specific resistance is 1/G − (1/G₁ + 1/G₂)/2, a formula that takes the arriving electrons' directions to be randomised. 1 fΩ m² is 10⁻¹⁵ Ω m².", "adhesion": "The work of separation is the least that was found for a cut at the join, with the foreign atoms free to take any place on either face, so a fast crack may need more. The leads' atoms only relax after each such move, though that can rebuild a face. None comes from or goes to the bulk on parting, so the faces keep any vacancies of the join. The potentials relaxed 814 partings, and r²SCAN their best 6. Those came from two independent searches, whose works agreed within 0.01 J/m². They tried other places for the foreign atoms only in cuts that ran among them or within about a plane of the nearest, though then from any depth, and only relaxed the other cuts. Each half keeps the stack's plane lattice, and was shaken and relaxed by r²SCAN, with no other search for reconstructions. The energies are single points with 28 k-points and 0.15 eV of smearing, extrapolated to none, each with a search for lower electronic states, which tries other magnetic orders in r²SCAN only. PBEsol and RPBE use r²SCAN's structures, scaled evenly to their own mean volume of the two leads."}, "checks_and_errors": {"resistance": "This method missed its lab check. On sharp joins of 27 pairs of elemental metals, the main method differed from the resistances measured in cold, mostly sputtered multilayers by a factor of 1.8 on average, with 16 too high, and several off by over threefold. A magnet counted by a quarter of the sum of its two spins' resistances. Without the 4 pairs that mix most in those samples the mean factor was 1.6. Where two pairs' measurements differ by over 75%, it ordered them rightly 83% of the time. Through a layer of h-BN it was many orders of magnitude under the one measurement, whose transferred sheet may not have been in clean contact. We found no usable measurement for a conducting liner, a residue or a compound's join. As a second code, SIESTA with TBtrans repeated 88 of our smaller junctions in PBEsol, on the same structures and by the same formula. Of those, 53 had a liner or residue, and 81 were drawn at random. It gave no result on 2 more. It hadn't finished 2 more. Our DFT code's whole resistance differed from SIESTA's by a median 1.9%, and by at most 17%.", "adhesion": "Works of adhesion missed our lab check, on 12 similar pairs, nearly all with Cu. Clean cells at 0 K differed from the measurements, most of which were made hot, by 99% of their size on average (10 too high).", "our_tests_of_these_stacks": "In 12 stacks, longer leads with refined k-points moved the resistance by under 4%, but by 9% through graphene. In eight, denser k-points moved the work by under 1%. The structure is far less sure. Nearly tied forms have differed twofold in resistance. In ten such joins a repeat of 1.6 to 2 times the area, with nearly the same amount, changed the resistance by a median 11% and by up to 33%. It changed the work by a median 11% and by up to 43%, except that the weakest join's doubled. Those changes include any misses of the searches. In 12 drawn at random, a search of twice the effort from another seed ended over 0.01 J/m² lower twice and higher twice, by up to 0.09 J/m² (about 4% of a typical work). ", "limits": "A join with foreign atoms is in the lowest form that was found with the conductors' faces free to rearrange, and not as a process would leave it. Leads of one conductor are aligned or twinned, so their clean join has no ordinary grain boundary and little or no resistance, whereas two conductors' has its own. The repeat is too small for wide islands. Semilocal functionals can make an oxide or a halide conduct too well."}, "layers_in_r²SCAN": {"lower Cu": {"crystal": "fcc", "surface_cells": 12, "principal_strains_in_the_plane_percent": [0.0, 0.0], "strain_along_the_normal_percent": 0.0}, "F": {"atoms": {"F": 2}, "atoms_per_nm2": 3.0, "range_of_their_heights_A": 2.45}, "upper Cu": {"crystal": "fcc", "surface_cells": 12, "principal_strains_in_the_plane_percent": [0.0, 0.0], "strain_along_the_normal_percent": 0.0, "least_angle_between_its_closest_rows_and_those_of_the_crystal_below_deg": 0, "orientation": "the lower lead's"}, "the_conductor's_atoms_at_the_join_beyond_two_perfect_faces": -2}, "resistance": {"by_method": {"r²SCAN": {"specific_resistance_fOhm_m2": 0.25, "conductance_per_fOhm_m2": 0.8721, "perfect_crystal's_ballistic_conductance_per_fOhm_m2": 1.12, "percent_of_channels_reflected": 21.8, "change_in_the_resistance_on_every_other_k_point_percent": 4.7}, "PBEsol": {"specific_resistance_fOhm_m2": 0.247, "conductance_per_fOhm_m2": 0.8745, "perfect_crystal's_ballistic_conductance_per_fOhm_m2": 1.11, "percent_of_channels_reflected": 21.6, "change_in_the_resistance_on_every_other_k_point_percent": 4.5}, "LAK": {"specific_resistance_fOhm_m2": 0.255, "conductance_per_fOhm_m2": 0.8696, "perfect_crystal's_ballistic_conductance_per_fOhm_m2": 1.12, "percent_of_channels_reflected": 22.2, "change_in_the_resistance_on_every_other_k_point_percent": 3.0}}, "range_across_methods_as_percent_of_their_mean": 3.4, "what_it_adds_to_a_via_of_10_by_10_nm_in_r²SCAN_ohm": 2.5}, "adhesion": {"the weakest cut": {"work_of_separation_J_m2": {"r²SCAN": 2.35, "PBEsol": 2.46, "RPBE": 1.5}, "F_atoms_on_each_half": {"lower": 0, "upper": 2}, "outer_layers_of_each_relaxed_half_ending_at_its_face": {"lower": "12 Cu / 12 Cu / 12 Cu", "upper": "12 Cu / 10 Cu / 2 F"}, "work_functions_of_the_parted_faces_in_r²SCAN_eV": {"lower half": 4.85, "upper half": 5.43}}}, "other_low_forms": [{"r²SCAN_energy_over_the_given_form_J_m2": 0.003, "r²SCAN_specific_resistance_fOhm_m2": 0.278}, {"r²SCAN_energy_over_the_given_form_J_m2": 0.012, "r²SCAN_specific_resistance_fOhm_m2": 0.324}], "bonds_and_charges_in_r²SCAN": {"F": {"its_atoms": {"F": {"atoms": 2, "mean_bader_charge_e": -0.74}}, "their_neighbours": {"F-F": {"shortest_A": 2.47}, "F-Cu": {"shortest_A": 2.11, "within_2.27_A": {"for_each_atom": 2.0, "mean_A": 2.12}}}, "the_leads'_atoms_within_its_range_of_heights": {"Cu": {"atoms": 22, "mean_bader_charge_e": 0.05}}}, "the leads' deeper relaxed planes": {"lower Cu": {"Cu": {"atoms": 24, "mean_bader_charge_e": 0.01}}, "upper Cu": {"Cu": {"atoms": 24, "mean_bader_charge_e": 0.01}}}, "net_bader_charge_e_per_nm2": {"F": -2.2}}, "notes": ["From the bottom up, the repeat's layers of atoms around the F are 12 Cu / 12 Cu / 11 Cu + 1 F / 11 Cu + 1 F / 12 Cu / 12 Cu, with 2.1, 2.1, 2.1, 2.1 and 2.1 Å between their mean heights. The plane there that the fewest bonds between the leads' atoms cross has 86% as many as in the lower crystal, counting a bond as fading from 2.6 to 2.91 Å.", "On parting, 1 Cu of the leads moved by over 1 Å (up to 2.6), and the work includes whatever that rebuilding gains."], "structure": {"about": "The relaxed slab. Its first 24 atoms and its next 24 are perfect crystal, which the lower and the upper lead continue.", "cell_A": [[8.7591, 0.0, 0.0], [-4.3796, 7.5856, 0.0], [0.0, 0.0, 32.0]], "atoms_A": [["Cu", -2.92, 5.057, 8.565], ["Cu", 1.46, 0.0, 8.565], ["Cu", 1.46, 2.529, 8.565], ["Cu", 1.46, 5.057, 8.565], ["Cu", 5.839, 0.0, 8.565], ["Cu", 5.839, 2.529, 8.565], ["Cu", -0.73, 3.793, 8.565], ["Cu", -0.73, 6.321, 8.565], ["Cu", 3.65, 1.264, 8.565], ["Cu", 3.65, 3.793, 8.565], ["Cu", 3.65, 6.321, 8.565], ["Cu", -0.73, 1.264, 8.565], ["Cu", -3.65, 6.321, 6.5], ["Cu", 0.73, 1.264, 6.5], ["Cu", 0.73, 3.793, 6.5], ["Cu", 0.73, 6.321, 6.5], ["Cu", 5.109, 1.264, 6.5], ["Cu", 5.109, 3.793, 6.5], ["Cu", -1.46, 5.057, 6.5], ["Cu", 2.92, 0.0, 6.5], ["Cu", 2.92, 2.529, 6.5], ["Cu", 2.92, 5.057, 6.5], ["Cu", 7.299, 0.0, 6.5], ["Cu", -1.46, 2.529, 6.5], ["Cu", 2.204, 3.782, 23.018], ["Cu", 2.204, 6.311, 23.018], ["Cu", 6.583, 1.254, 23.018], ["Cu", -2.176, 3.782, 23.018], ["Cu", -2.176, 6.311, 23.018], ["Cu", 2.204, 1.254, 23.018], ["Cu", 4.393, 2.518, 23.018], ["Cu", 4.393, 5.046, 23.018], ["Cu", -4.366, 7.575, 23.018], ["Cu", 0.014, 2.518, 23.018], ["Cu", 0.014, 5.046, 23.018], ["Cu", 0.014, 7.575, 23.018], ["Cu", 2.934, 2.518, 25.083], ["Cu", 2.934, 5.046, 25.083], ["Cu", 2.934, 7.575, 25.083], ["Cu", -1.446, 2.518, 25.083], ["Cu", -1.446, 5.046, 25.083], ["Cu", -1.446, 7.575, 25.083], ["Cu", 5.123, 1.254, 25.083], ["Cu", 5.123, 3.782, 25.083], ["Cu", -3.636, 6.311, 25.083], ["Cu", 0.744, 1.254, 25.083], ["Cu", 0.744, 3.782, 25.083], ["Cu", 0.744, 6.311, 25.083], ["Cu", -0.728, 1.263, 14.764], ["Cu", -0.691, 6.348, 14.754], ["Cu", 3.637, 1.268, 14.751], ["Cu", 3.609, 3.776, 14.751], ["Cu", 3.661, 6.315, 14.742], ["Cu", -2.917, 7.572, 14.745], ["Cu", 1.441, 2.528, 14.762], ["Cu", 1.467, 5.072, 14.751], ["Cu", 5.852, 0.022, 14.758], ["Cu", 5.823, 2.48, 14.767], ["Cu", -1.437, 2.507, 12.674], ["Cu", -1.429, 5.074, 12.644], ["Cu", 2.925, -0.004, 12.691], ["Cu", 2.924, 2.529, 12.684], ["Cu", 2.932, 5.058, 12.689], ["Cu", 2.933, 7.577, 12.688], ["Cu", 0.746, 1.254, 12.688], ["Cu", 0.737, 3.79, 12.682], ["Cu", 0.742, 6.324, 12.685], ["Cu", 5.123, 1.267, 12.68], ["Cu", 5.093, 3.784, 12.645], ["Cu", -3.647, 6.331, 12.673], ["Cu", -2.182, 3.788, 10.625], ["Cu", -2.187, 6.325, 10.62], ["Cu", 2.197, 1.266, 10.62], ["Cu", 2.194, 3.796, 10.621], ["Cu", 2.192, 6.322, 10.621], ["Cu", 6.575, 1.259, 10.619], ["Cu", 0.011, 2.525, 10.62], ["Cu", 0.011, 5.056, 10.616], ["Cu", 4.384, 0.0, 10.621], ["Cu", 4.383, 2.523, 10.614], ["Cu", 4.383, 5.06, 10.619], ["Cu", 0.003, 0.004, 10.615], ["Cu", 0.02, 7.572, 16.831], ["Cu", 4.348, 2.492, 16.828], ["Cu", 4.323, 5.062, 16.809], ["Cu", -4.373, 7.577, 16.818], ["Cu", -0.004, 2.524, 16.84], ["Cu", 0.048, 5.063, 16.831], ["Cu", 2.216, 6.312, 16.821], ["Cu", 6.574, 1.267, 16.837], ["Cu", -0.666, 3.778, 14.773], ["Cu", -2.166, 6.36, 16.815], ["Cu", 2.185, 1.232, 16.824], ["Cu", 2.19, 3.768, 16.831], ["Cu", 0.735, 6.311, 18.898], ["Cu", 5.113, 1.258, 18.891], ["Cu", 5.089, 3.766, 18.938], ["Cu", -3.663, 6.333, 18.909], ["Cu", 0.726, 1.263, 18.894], ["Cu", 0.727, 3.781, 18.893], ["Cu", 2.922, 5.049, 18.9], ["Cu", 7.292, 0.0, 18.894], ["Cu", -1.453, 2.508, 18.909], ["Cu", -1.433, 5.056, 18.938], ["Cu", -1.464, 7.572, 18.902], ["Cu", 2.917, 2.515, 18.898], ["Cu", 1.467, 5.043, 20.962], ["Cu", 1.464, 7.574, 20.962], ["Cu", 5.848, 2.514, 20.963], ["Cu", -2.916, 5.052, 20.957], ["Cu", 1.465, -0.006, 20.963], ["Cu", 1.469, 2.518, 20.962], ["Cu", 3.65, 3.784, 20.966], ["Cu", 3.65, 6.315, 20.963], ["Cu", -0.721, 1.25, 20.968], ["Cu", -0.722, 3.779, 20.964], ["Cu", -0.721, 6.316, 20.968], ["Cu", 3.657, 1.253, 20.961], ["F", -2.613, 4.571, 14.571], ["F", 6.273, 4.268, 17.017]]}, "run_times": ["r²SCAN relaxation of a bulk crystal, in our DFT code (1 atoms): 6 s on 8 vCPUs (AMD EPYC).", "r²SCAN relaxation of the bulk crystals on their common plane lattice, in our DFT code (1 atoms): 7 s on 16 vCPUs (AMD EPYC).", "search for the stack's forms with the learned potentials PET-MAD-XS and PET-MAD, 4 runs (120 atoms): 1,910 to 2,549 s each on 16 vCPUs (AMD EPYC).", "r²SCAN relaxation of the stack, in our DFT code, 14 runs (118 to 122 atoms): 16 to 31 s each on one H200.", "r²SCAN single point of a strained bulk crystal, in our DFT code (1 atoms): 14 s on 16 vCPUs (AMD EPYC).", "r²SCAN single point, in our DFT code, 5 runs (60 to 120 atoms): 33 to 66 s each on one H200.", "search for the weakest cut with the learned potentials PET-MAD-XS and PET-MAD, 2 runs (120 atoms): 172 to 212 s each on 16 vCPUs (AMD EPYC, Intel Xeon).", "r²SCAN relaxation of one of the parted halves, in our DFT code, 12 runs (59 to 61 atoms): 10 to 17 s each on one H200.", "PBEsol relaxation of a bulk crystal, in our DFT code (1 atoms): 5 s on 8 vCPUs (AMD EPYC).", "PBEsol single point, in our DFT code, 3 runs (60 to 120 atoms): 19 to 30 s each on one H200.", "RPBE relaxation of a bulk crystal, in our DFT code (1 atoms): 5 s on 8 vCPUs (AMD EPYC).", "RPBE single point, in our DFT code, 3 runs (60 to 120 atoms): 21 to 35 s each on one H200.", "r²SCAN transmission in our DFT code, 3 runs (240 atoms): 115 to 123 s each on one H200.", "PBEsol transmission in our DFT code (240 atoms): 107 s on one H200.", "LAK transmission in our DFT code (240 atoms): 112 s on one H200."]}